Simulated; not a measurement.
{"formula": "Ba4AgAu", "space_group": "C2/c", "property": "one free layer's structure and bands, and the energy to peel it off the crystal", "method": {"name": "r²SCAN+rVV10", "program": "dft", "known_error": "In our tests its exfoliation energies lay within the wide scatter of measurements for three crystals and 35% under the one measurement for a fourth, and of gapless layers only graphene has been compared, whose work function it put 0.3 eV too low."}, "notes": ["The layer's values leave out spin–orbit coupling.", "The layer was relaxed with about 14 Å of vacuum between its images, keeping its symmetry, and wasn't tested for distortions or unstable vibrations. Its cell is converged to about 0.3% by its stress, with any steps made between relaxations in fixed cells.", "The space group and the ground state are the bulk crystal's, as are the sizes of the errors in the later notes, though their warnings about the method hold for the layer too."], "caution": "Some of these results are doubtful; see the notes after them.", "values": {"exfoliation_energy_meV_per_Å2": 38.1, "exfoliation_energy_meV_per_atom": 200, "layer_band_gap_eV": 0.0, "layer_states_at_fermi_level_per_eV_per_atom": 0.82, "layer_work_function_eV": 2.42, "layer_magnetic_order": "none", "layer_thickness_between_outermost_nuclei_Å": 6.87, "layer_strain_when_freed_percent": {"least": -2.5, "greatest": 1.8}, "layer_spacing_in_the_crystal_Å": 9.3, "shortest_contact_between_layers_Å": 4.66}, "structure": {"free_layer": {"layer_group_in_its_standard_setting": "p112/a", "cell": {"a": 8.064, "b": 8.066, "gamma": 106.04}, "columns": ["element", "x", "y", "height_Å"], "atoms": [["Ba", 0.5144, 0.742, -3.435], ["Ba", 0.9856, 0.258, -3.435], ["Ba", 0.0047, 0.7602, -1.017], ["Ba", 0.4953, 0.2398, -1.017], ["Ba", 0.5047, 0.7602, 1.017], ["Ba", 0.9953, 0.2398, 1.017], ["Ba", 0.0144, 0.742, 3.435], ["Ba", 0.4856, 0.258, 3.435], ["Ag", 0.25, 0.5, -1.268], ["Ag", 0.75, 0.5, 1.268], ["Au", 0.75, 0.0, -1.327], ["Au", 0.25, 0.0, 1.327]], "relaxed_in": "r²SCAN+rVV10"}, "bulk_crystal": {"cell": {"a": 9.535, "b": 18.596, "c": 8.136, "beta": 125.73}, "sites": [["Ba", "8f", 0.2429, 0.1879, 0.2465], ["Ba", "8f", 0.2439, 0.0562, 0.7438], ["Ag", "4e", 0, 0.5694, 0.25], ["Au", "4e", 0, 0.0677, 0.25]], "relaxed_in": "r²SCAN+rVV10", "starting_structure": "a calculated one from the Alexandria database"}}, "ground_state": {"method": "r²SCAN+rVV10", "program": "dft", "energy_above_hull_meV_per_atom": 57, "magnetic_order": "none"}, "notes_on_the_results": {"notes": ["Those differ slightly, which adds to the error of any difference between the runs, and can by itself fail a check.", "The shortest contact between the crystal's layers is Ba–Ba, which may be partly a chemical bond, unlike those in the van der Waals crystals of our tests."]}, "run_times": {"this_property": ["r²SCAN+rVV10 single point, 5 runs (12 atoms, 7×7×7 k-mesh): 19 to 35 s each on 16 vCPUs, summing to 2.3 min.", "r²SCAN+rVV10 single point, 4 runs (12 atoms, 49 k-points, cell with vacuum): from 32 s to 5.2 min (spin-polarised) on 16 vCPUs (AMD EPYC), summing to 10 min.", "r²SCAN+rVV10 relaxation in a fixed cell, 6 runs (12 atoms, 49 k-points, cell with vacuum): from 78 s (3 steps) to 2.6 min (7 steps) on 16 vCPUs (AMD EPYC), summing to 9.8 min.", "r²SCAN+rVV10 single point with band energies (12 atoms, 49 k-points, bands at 79 k-points, cell with vacuum): 63 s on 16 vCPUs (AMD EPYC).", "Together these used 6.2 vCPU-hours."]}}